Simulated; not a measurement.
{"formula": "AgSbO3", "space_group": "Fd-3m", "property": "Bader charges", "method": {"name": "r²SCAN, with Bader's analysis of the density", "program": "our DFT code", "known_error": "In our tests on over 100 crystals, our DFT code's and VASP's mean charges of an element differed by 0.01 e in the median, and by about 0.3 e at most, in perchlorates, where our DFT code's match a calculation with all the electrons."}, "notes": ["A Bader charge is not an oxidation state: in a salt it's usually smaller, and in an alloy it also counts how the atoms share the space.", "Our own script averages the atoms' charges, and gives any maximum of the density on a bond between two like atoms of a non-metal or metalloid to those atoms.", "The values leave out spin–orbit coupling.", "The remaining notes are on the crystal's structure and ground state.", "r²SCAN puts Cu's and Ag's filled d levels too high, so such a compound's gap is typically 0.8 to 1.5 eV too narrow, and can close.", "With spin–orbit coupling a gap in r²SCAN is usually too narrow, so it needn't be nearer the real one than the gap without."], "structure": {"origin_choice": 2, "cell": {"a": 10.285}, "sites": [["Ag", "16c", 0, 0, 0], ["Sb", "16d", 0.5, 0.5, 0.5], ["O", "48f", 0.4257, 0.125, 0.125]], "relaxed_in": "r²SCAN", "starting_structure": "a measured one from the Crystallography Open Database"}, "values": {"mean_charges_e": {"Ag": 0.69, "Sb": 3.13, "O": -1.28}, "mean_basin_volumes_Å3": {"Ag": 21.3, "Sb": 8.8, "O": 12.7}}, "ground_state": {"method": "r²SCAN", "program": "our DFT code", "energy_above_hull_meV_per_atom": 0, "magnetic_order": "none"}, "run_times": {"this_property": ["Our DFT code, r²SCAN single point with Bader charges (20 atoms, 5×5×5 k-mesh): 19 s on 4 vCPUs (AMD EPYC)."]}}